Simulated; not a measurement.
{"formula": "SrTeO4", "space_group": "Pbcn", "property": "band gap", "method": {"name": "HSE06, without phonons or spin–orbit coupling, but for the values that name the coupling", "program": "dft"}, "notes": ["HSE06's band edges were sought on its k-mesh, at points where the ground state's bands lie at or near their edges, and where its own levels pointed to a narrower gap. So a place that symmetry doesn't fix is usually taken from those bands, and is only rough.", "The change that spin–orbit coupling makes to the gap is from HSE06 made self-consistent with it.", "Coordinates of k are in the reciprocal axes of the conventional cell."], "structure": {"cell": {"a": 5.6, "b": 13.15, "c": 5.03}, "sites": [["Sr", "4c", 0, 0.1664, 0.25], ["Te", "4c", 0, 0.4302, 0.25], ["O", "8d", 0.1874, 0.4577, 0.5724], ["O", "8d", 0.2143, 0.3333, 0.1314]], "relaxed_in": "r²SCAN", "starting_structure": "a measured one from the Crystallography Open Database"}, "values": {"band_gap_eV": 4.32, "gap_type": "indirect, but nearly direct", "valence_top_at": "near k = (0, 0.39, 0)", "conduction_bottom_at": "Γ", "least_direct_gap_eV": 4.34, "least_direct_gap_at": "Γ", "band_gap_with_spin_orbit_eV": 4.33, "least_direct_gap_with_spin_orbit_eV": 4.34}, "ground_state": {"method": "r²SCAN", "program": "dft", "energy_above_hull_meV_per_atom": 0, "band_gap_eV": 3.18, "band_gap_with_spin_orbit_eV": 3.19, "magnetic_order": "none"}, "notes_on_the_results": {"notes": ["At their nearest, the two edges' k-points lie 0.19 Å⁻¹ apart."], "on_the_method": {"known_error": "In our tests on crystals other than halides to which it gave 4 to 6 eV, HSE06 missed 14 measured band gaps by 0.4 eV on average, nearly always too narrow, and 28 edges of absorption by as much, either way."}}, "run_times": {"this_property": ["HSE06 single point with band energies, 2 runs (24 atoms, bands at 1 k-point): 11 s (12 k-points) and 32 s (18 k-points) on 16 vCPUs.", "HSE06+SOC single point with band energies (24 atoms, 12 k-points, bands at 1 k-point): 82 s on 32 vCPUs (AMD EPYC).", "Together these used 55 vCPU-minutes."]}}